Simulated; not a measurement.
{"formula": "Cu2AuSiS4", "space_group": "I-42m", "property": "Bader charges", "method": {"name": "r²SCAN, with Bader's analysis of the density", "program": "our DFT code", "known_error": "In our tests on over 100 crystals, our DFT code's and VASP's mean charges of an element differed by 0.01 e in the median, and by about 0.3 e at most, in perchlorates, where our DFT code's match a calculation with all the electrons."}, "notes": ["A Bader charge is not an oxidation state: in a salt it's usually smaller, and in an alloy it also counts how the atoms share the space.", "Our own script averages the atoms' charges, and gives any maximum of the density on a bond between two like atoms of a non-metal or metalloid to those atoms.", "Electrons between the atoms, as in an electride, count as an atom's unless the density has a maximum there.", "The values leave out spin–orbit coupling."], "structure": {"cell": {"a": 5.423, "c": 10.081}, "sites": [["Cu", "4d", 0, 0.5, 0.25], ["Au", "2a", 0, 0, 0], ["Si", "2b", 0, 0, 0.5], ["S", "8i", 0.2235, 0.2235, 0.3726]], "relaxed_in": "r²SCAN", "starting_structure": "a calculated one from the Alexandria database"}, "values": {"mean_charges_e": {"Cu": 0.6, "Au": 0.26, "Si": 2.63, "S": -1.02}, "mean_basin_volumes_Å3": {"Cu": 13.2, "Au": 23.0, "Si": 6.0, "S": 23.2}}, "ground_state": {"method": "r²SCAN", "program": "our DFT code", "energy_above_hull_meV_per_atom": 67, "magnetic_order": "none"}, "run_times": {"this_property": ["Our DFT code, r²SCAN single point with Bader charges (8 atoms, 600 k-points): 17 s on 4 vCPUs (AMD EPYC)."]}}